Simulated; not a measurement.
{"film": "amorphous In–Zn oxide (In:Zn = 1:3)", "defect": "one added H", "method": "Plane-wave PAW DFT in VASP 6.6.1, with the potentials In_d, Ga_d_GW, Zn, O and H, at 450 eV, in a periodic amorphous cell of about 72 metal atoms, made self-consistent at the one k-point (¼, ¼, ¼). Each run begins with a rough one in PBEsol, which in a charged cell gives a BRMIX warning, as it starts from neutral atoms. Every run is a single point at a structure that r²SCAN relaxed in our DFT code, in a cell that a learned potential had quenched. A defect's structure is a minimum from a search about one site. It needn't be the lowest there, nor its charge the stable one. The cell has one defect for about 100 O, and a uniform background cancels any charge. Its O are matched to the perfect film's by the least movement, which also names any vacant site, and a distance from the defect is from the nearest of that site and its H. r²SCAN and LAK are meta-GGAs, and HSE06 is a screened hybrid. A shift is a core electron's binding energy, as XPS sees it, less its element's mean in the perfect cell. An initial-state shift has no hole, and is that of the depth of r²SCAN's 1s level, for the metals too. A shift with the hole comes from the cost in total energy of taking an electron from one atom's O 1s, In 3d, Ga 2p or Zn 2p shell and out of the cell, while the valence electrons relax, without spin, and the atoms and the other core electrons are held. That cost less the 1s level's depth is set against its mean over eight O, or two atoms of that metal, drawn at random from the perfect cell, and the difference is added to the initial-state shift. A defect's cell is aligned with the perfect one on the levels of the half of the atoms that lie furthest from the defect. The atoms described are any hydroxyl's O, the nearest metal to any H on metal and, where electrons are trapped, the nearby metal or pair of metals whose spheres gain most s electrons in r²SCAN. Beside an H, those must also match the metals that hold the electrons in our DFT code. If that leaves no O or no metal, the most changed one is added, which is that within 4 Å whose 1s level the defect moves most, up or down. In, Ga and Zn count as bonded to O within 2.65, 2.35 and 2.5 Å, and to H within 2.45, 2.2 and 2.25, and H to O within 1.3.", "film's_making": "The film is modelled by 7 cubic, periodic and stoichiometric cells of 153 atoms, with no surface and no hydrogen of their own. A learned potential cooled each from a melt, at 30 K/ps from 1,900 to 700 K, at no pressure. Most compositions were cooled more slowly, but those like this one then tend to crystallise. 3 more of this film's cells were dropped for beginning to crystallise. r²SCAN relaxed the cells to zero pressure, though a cube keeps a shear stress of about 1 GPa, and aged them: it put a vacancy (neutral, and +2) or a proton at each O, or a hydride beside each metal atom, relaxed, undid that and relaxed again, and kept any form that was over 0.04 eV lower with no O–O or metal–metal bond. A wider search can still find lower ones. A sputtered or ALD film isn't made so, and its structure may differ.", "known_errors": "An initial-state shift can have the wrong sign beside a defect: in our first 450 or so defects, r²SCAN's hole added 0.4 to 1.0 eV at a hydroxyl, and took 0.3 to 1.0 eV from a metal with trapped electrons, 0.2 ± 0.1 from a hydride's metal and 0.1 ± 0.2 from an O beside a vacancy. Beside a charged defect that was alone, with no free carriers, the shifts would be roughly 0.2 eV higher for each positive charge and lower for each negative one, which can be 100% of them, and that isn't added. The few drawn atoms leave the zero of the shifts with a hole unsure by about 0.04 eV, or 8% of a shift of 0.5 eV. In five defects' cells, a cutoff of 600 eV or four k-points moved r²SCAN's shifts by at most 0.01 eV, or 2% of their mean size. Between gases, such shifts were within about 5% of those of PySCF with all electrons, though each metal had only two or three gases. No larger cell was tried, and no second code has repeated a film.", "lab_check": "Against hydroxyls' measured O 1s shifts in eight crystalline hydroxides and oxyhydroxides, r²SCAN's were 14% (0.16 eV) off on average, mostly too small, which passes our bar of 25%. LAK's and HSE06's were 12% off. In amorphous InGaZnO₄, ZnGa₂O₄ and ZnAl₂O₄, seven separations of O 1s from a metal's line, less the same in that metal's own oxide, were 92% (0.23 eV) off in r²SCAN, which misses that bar, though the sources themselves scatter by 0.1 to 0.3 eV. The shifts of metal–metal bonds in GaSe and InSe had the right sign and were 33% too small, but are too few for a test. No shift at a vacancy or a hydride was checked.", "series": "XPS shifts: added H atoms in amorphous In–Zn oxide (In:Zn = 1:3)", "cell": {"name": "cell 6, site 74", "atoms_with_no_defect": "In18 Zn54 O81", "side_Å": 12.46, "film's_density_g/cm³": 6.03}, "charge": "−1", "hydrogen_is": "H on metal", "atoms_within_4_Å_of_the_defect_or_described_below,_by_their_numbers_in_this_cell,_xyz_in_Å": "H 153: 0.00 0.00 0.00; Zn 51: -0.86 -0.65 1.12; Zn 25: 0.94 2.08 -0.63; Zn 32: 1.17 -0.86 -1.87; O 139: -0.65 -1.48 -2.05; O 149: 2.15 0.72 -1.42; Zn 68: -1.40 0.36 -2.32; O 150: 0.22 2.63 1.06; O 79: -0.51 2.11 -2.07; O 111: 0.03 -0.93 2.88; Zn 37: -1.47 2.13 1.80; O 134: -2.37 0.37 2.07; O 128: -2.20 -2.13 0.93; Zn 45: -3.25 0.82 0.30; O 74: -3.11 -0.22 -1.34; In 9: -2.55 -2.32 -1.20; O 122: -2.59 2.64 0.23; O 112: 2.31 -2.45 -1.61; Zn 57: 3.70 0.51 -0.16; In 3: 2.07 -0.25 3.18; O 72: 0.63 -3.71 1.08; O 133: 3.56 0.34 1.77; Zn 21: -1.58 3.46 -1.24", "about_this_form": ["This form came from a search for H on metal, which usually isn't the lowest at this charge: in r²SCAN a hydroxyl beside a metal–metal bond is often lower.", "The film doesn't go back once this defect is undone, so its changes include a lasting rearrangement."], "atoms": [{"line": "O 1s of atom 149", "is": "the most changed O within 4 Å", "neighbours_(and_how_many_O_each_metal_has)": "Zn at 1.91 Å (4 O), Zn at 1.98 Å (4 O), Zn at 2.01 Å (4 O), Zn at 2.20 Å (4 O)", "from_the_defect_Å": 2.67, "in_the_perfect_film": "Zn at 2.00 Å (4 O), Zn at 2.03 Å (4 O), Zn at 2.04 Å (4 O), In at 2.31 Å (5 O)", "moved_from_there_Å": 1.45, "initial-state_shift_in_r²SCAN_eV": -0.19, "of_which_the_change_from_the_perfect_film_eV": -0.42, "shift_with_the_hole_eV": {"r²SCAN": -0.21, "LAK": -0.26, "HSE06": -0.27}}, {"line": "Zn 2p of atom 51", "is": "the nearest metal to an H on metal", "neighbours": "O at 1.99, 2.01 and 2.06 Å; H at 1.56 Å; nearest metal Zn at 2.88 Å", "from_the_defect_Å": 1.56, "in_the_perfect_film": "O at 1.95, 1.96, 2.02 and 2.03 Å; nearest metal Zn at 2.94 Å", "moved_from_there_Å": 0.29, "initial-state_shift_in_r²SCAN_eV": 0.67, "of_which_the_change_from_the_perfect_film_eV": 0.32, "shift_with_the_hole_eV": {"r²SCAN": 0.26, "LAK": 0.26, "HSE06": 0.24}}], "other_atoms_within_4_Å": {"columns": "the atom (and its neighbours), its distance from the defect in Å, its initial-state shift in r²SCAN, and the change in that from the perfect film, in eV", "rows": ["Zn 25 (4 O) 2.37 -0.54 -0.16", "Zn 32 (4 O) 2.37 -0.05 -0.15", "O 139 (InZn3) 2.61 -0.17 -0.36", "Zn 68 (4 O) 2.74 0.24 -0.02", "O 150 (InZn2) 2.84 -0.81 -0.08", "O 79 (Zn4) 3.00 0.00 -0.11", "O 111 (InZn3) 3.03 0.33 -0.16", "Zn 37 (4 O) 3.15 -0.19 0.11", "O 134 (Zn5, was Zn4) 3.17 0.17 0.09", "O 128 (InZn3) 3.20 0.41 0.24", "Zn 45 (4 O) 3.37 0.18 0.11", "O 74 (In2Zn2) 3.40 0.25 0.06", "In 9 (6 O) 3.65 0.18 -0.03", "O 122 (Zn4) 3.71 0.18 -0.02", "O 112 (In2Zn2) 3.73 0.04 0.03", "Zn 57 (4 O) 3.74 -0.19 0.04", "In 3 (5 O) 3.80 -0.13 -0.29", "O 72 (InZn3) 3.91 0.23 0.02", "O 133 (In2Zn) 3.99 -0.41 -0.09", "Zn 21 (4 O) 4.00 -0.25 -0.07"]}, "initial-state_shifts_in_r²SCAN_of_the_cell's_81_O": {"mean_change_from_the_perfect_film_of_the_12_within_4_Å_eV": -0.07, "greatest_eV": {"here": 0.63, "at_the_same_sites_in_the_perfect_film": 0.8}, "number_over_+0.8_eV": {"here": 0, "at_the_same_sites_in_the_perfect_film": 1}}, "rough_addition_to_the_shifts_beside_the_defect_if_it_were_alone,_with_no_background_or_free_carriers,_as_a_point_charge_in_the_film's_calculated_static_permittivity_eV": -0.2, "mean_seconds_for_one_hole_on_16_vCPUs,_with_the_last_two_starting_from_r²SCAN's_orbitals": {"the start in PBEsol": 359, "r²SCAN": 522, "LAK": 435, "HSE06": 1754}, "run_times": ["r²SCAN ground state, with core levels and field gradients, in VASP, 2 runs (153 to 154 atoms): 470 to 536 s each on 16 vCPUs (Intel Xeon).", "single points with a core hole in r²SCAN, then LAK, then HSE06, in VASP, 2 runs (154 atoms): 2,764 to 3,381 s each on 16 vCPUs (AMD EPYC).", "LAK ground state, with core levels and field gradients, in VASP (154 atoms): 887 s on 16 vCPUs (AMD EPYC).", "HSE06 ground state, with core levels and field gradients, in VASP (154 atoms): 3,341 s on 16 vCPUs (AMD EPYC)."]}